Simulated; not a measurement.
{"formula": "Cs3YBi2S6", "space_group": "C2/m", "property": "refractive index and optical absorption", "method": {"name": "r²SCAN with spin–orbit coupling, by independent particles, with the shift that would give HSE06's gap without the coupling, and without excitons, local fields or phonons", "program": "dft", "known_error": "In our tests it missed 15 measured gaps of compounds of Tl, Pb or Bi by 0.4 eV on average, mostly too low, and eight refractive indices were 4% too high."}, "notes": ["Each transition is smeared by 0.1 eV, which limits how well an onset is placed.", "The remaining notes are on the crystal's structure and ground state.", "Without spin–orbit coupling, the gap in r²SCAN+rVV10 of a compound of Pb, Bi or Po can be far wider than the real one, as it is in PbTe and Bi₂Te₃.", "With spin–orbit coupling a gap in r²SCAN+rVV10 is usually too narrow, so it needn't be nearer the real one than the gap without."], "values": {"refractive_index_at_long_wavelengths": 2.6, "electronic_permittivity": 6.78, "refractive_index_at_589_nm": 2.97, "refractive_index_at_589_nm_by_polarisation": {"perpendicular to the ab plane": 2.73, "along b": 3.09, "along a": 3.09}, "birefringence_at_long_wavelengths": 0.206, "birefringence_at_589_nm": 0.36, "abbe_number": null, "onset_of_direct_absorption_at_1_per_μm_eV": 2.41, "onset_above_band_gap_eV": 0.29, "onset_of_direct_absorption_at_10_per_μm_eV": 2.58, "direct_absorption_at_589_nm_per_μm": 0, "efficiency_of_an_ideal_solar_cell_0.5_μm_thick_by_direct_absorption_percent": 13.8}, "structure": {"cell": {"a": 7.159, "b": 12.4, "c": 8.362, "beta": 106.59}, "sites": [["Cs", "2a", 0, 0, 0], ["Cs", "4g", 0, 0.3307, 0], ["Y", "2d", 0, 0.5, 0.5], ["Bi", "4h", 0, 0.1665, 0.5], ["S", "4i", 0.2376, 0, 0.6889], ["S", "8j", 0.2253, 0.3372, 0.6878]], "relaxed_in": "r²SCAN+rVV10", "starting_structure": "a calculated one from the Alexandria database"}, "ground_state": {"method": "r²SCAN+rVV10", "program": "dft", "energy_above_hull_meV_per_atom": 0, "magnetic_order": "none"}, "notes_on_the_results": {"notes": ["Every transition is moved up by 0.34 eV, which without the coupling would make the least direct gap 2.68 eV, as in HSE06. The coupling narrows r²SCAN's least direct gap by 0.55 eV, to 1.79 eV, which the shift makes 2.13 eV. It narrows r²SCAN's band gap by 0.55 eV, and the same change turns the 2.67 eV in HSE06 into 2.12 eV.", "The polarisations' onsets lie close together: their spread, from where one reaches 1 per μm to where all do, is 0.06 eV.", "Up to 9 eV, the mean ε₂, smoothed by 0.1 eV, has 5 peaks, of which the lowest in energy and the most prominent are 4.9 at 2.7 eV, 9.1 at 3.6 eV, 9.1 at 5.0 eV and 4.7 at 7.1 eV.", "The mean index rises by 0.7172 from 656 to 486 nm, for an Abbe number of 2.8, which doesn't count, since the crystal absorbs at or near those wavelengths.", "Sunlight (AM1.5G) offers 12.1 mA/cm² above the band gap of 2.12 eV, of which a film 500 nm thick on a mirror, with no reflection at its front, absorbs 8.3. With only the radiative loss of a perfect absorber with that gap, a film's efficiency would be 13.8%.", "Without the coupling, by the same functional and shift, absorption would reach 1 per μm at 3.15 eV, which is 0.48 eV above its band gap of 2.67 eV; the index at 589 nm would be 2.74; a film's efficiency would be 3.1%."]}, "run_times": {"this_property": ["r²SCAN single point, 2 runs (12 atoms): 12 s (24 k-points) and 35 s (108 k-points) on 4 vCPUs (Intel Xeon).", "r²SCAN single point with band energies (12 atoms, 24 k-points, bands at 76 k-points): 11 s on 16 vCPUs (AMD EPYC).", "r²SCAN single point with band energies, 2 runs (12 atoms, 24 k-points): 19 s (bands at 10 k-points) and 26 s (bands at 32 k-points) on 4 vCPUs (Intel Xeon).", "HSE06 single point with band energies (12 atoms, 30 k-points, bands at 6 k-points): 16 s on 16 vCPUs (AMD EPYC).", "r²SCAN+SOC single point with band energies (12 atoms, 24 k-points, with a search for the band edges over many further k-points): 12 s on 16 vCPUs (AMD EPYC).", "r²SCAN+SOC single point with independent-particle optics (12 atoms, 36 k-points, 972-point k-mesh for the optics, 240 bands): 6.6 min on 16 vCPUs (AMD EPYC).", "r²SCAN single point with independent-particle optics (12 atoms, 36 k-points, 972-point k-mesh for the optics, 120 bands): 50 s on 16 vCPUs (AMD EPYC).", "r²SCAN single point with independent-particle optics (12 atoms, 48 k-points, 120 bands, k·p interpolation between the k-points): 60 s on 4 vCPUs (Intel Xeon).", "Together these used 2.3 vCPU-hours."]}}